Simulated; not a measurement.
{"formula": "BaAgVTe3", "space_group": "P2_1/m", "property": "relaxed structure and formation energy", "method": {"name": "r²SCAN+rVV10", "program": "dft", "known_error": "On compounds with a large volume per atom in our tests, it missed measured formation enthalpies by 0.06 eV per atom and volumes by 1.7% on average. Its competing phases and elements may have used one too. Put on one zero, their energies agreed within 0.13 meV per atom in nine of ten, but about one magnetic run in fifty ended in another state."}, "notes": ["A learned potential took the relaxation's first steps, and DFT finished it. No distortion of lower symmetry was looked for, except any that an order of spins or orbitals brings, so the crystal may be unstable against one.", "The values with spin–orbit coupling rest on a further run, with no atom moved and the spins started along c. All the others leave it out.", "The hull is built from a list of measured and predicted phases of these elements, in the same method. Most of those were relaxed by a learned potential and then loosely by DFT, which in a few left the potential's cell as it was.", "In our tests the cohesive energies of 22 transition metals missed by 0.4 eV per atom on average, and a compound carries its elements' errors in proportion.", "The states at the Fermi level are averaged over about 0.1 eV.", "A label such as Te1 counts that element's sites, in the structure's order.", "The formation energy is relative to fcc Ag, bcc Ba, bcc V and trigonal Te.", "Our list of phases has no other structure of this formula, so none was compared.", "r²SCAN+rVV10 can give a metal moments that are too large, or that the real one lacks, and can choose the wrong order."], "caution": "Some of these results are doubtful; see the notes after them.", "values": {"formation_energy_eV_per_atom": -0.926, "energy_above_hull_meV_per_atom": 51, "cohesive_energy_eV_per_atom": 3.9, "band_gap_eV": 0.0, "states_at_fermi_level_per_eV_per_atom": 0.34, "unenhanced_sommerfeld_coefficient_mJ_per_K2_per_mol_of_atoms": 0.79, "density_g_per_cm3": 6.49, "volume_Å3_per_atom": 28.95, "magnetic_order": "ferromagnetic", "kind_of_order_is_decided_in_this_method": false, "net_moment_μB_per_formula_unit": 2.01, "formation_energy_with_spin_orbit_eV_per_atom": -0.922, "band_gap_with_spin_orbit_eV": 0.0, "states_at_fermi_level_with_spin_orbit_per_eV_per_atom": 0.4, "dimensions_of_bonding": 3, "is_polar": false, "nearest_neighbours_Å": {"V–Te": 2.76, "Ag–Te": 2.78, "Ba–Te": 3.44}, "neighbours": {"Ag": "4 Te (1 at 2.78, 2 at 2.84 and 1 at 2.91 Å), 2 Ag at 2.87 Å and 2 V at 3.49 Å [AgTe₄ tetrahedron, angles 101 to 120°]", "Ba": "8 Te at 3.44 to 3.91 Å and 1 Ag at 3.81 Å", "V": "6 Te at 2.76 to 2.86 Å and 2 Ag at 3.49 Å [VTe₆ octahedron, angles 79 to 103°]", "Te1": "1 Ag at 2.78 Å, 2 V at 2.86 Å and 3 Ba (2 at 3.49 and 1 at 3.75 Å)", "Te2": "3 V (1 at 2.76 and 2 at 2.85 Å) and 2 Ba at 3.44 Å", "Te3": "1 V at 2.84 Å, 3 Ag (2 at 2.84 and 1 at 2.91 Å) and 3 Ba (2 at 3.54 and 1 at 3.91 Å)"}, "lowest_mixture_of_other_formulas": [{"formula": "VTe2", "space_group": "Pa-3", "share_of_atoms": 0.5, "formation_energy_eV_per_atom": -0.547, "structure_is_by_analogy": true}, {"formula": "BaTe", "space_group": "Fm-3m", "share_of_atoms": 0.333, "formation_energy_eV_per_atom": -2.114, "structure_is_from": "the Materials Project"}, {"formula": "Ag", "share_of_atoms": 0.167}], "energy_above_that_mixture_meV_per_atom": 51}, "structure": {"cell": {"a": 8.356, "b": 4.368, "c": 9.967, "beta": 107.31}, "sites": [["Ag", "2e", 0.0782, 0.25, 0.0889], ["Ba", "2e", 0.2344, 0.25, 0.7666], ["V", "2e", 0.6907, 0.25, 0.6533], ["Te", "2e", 0.0997, 0.25, 0.3726], ["Te", "2e", 0.5346, 0.25, 0.3676], ["Te", "2e", 0.7199, 0.25, 0.9443]], "relaxed_in": "r²SCAN+rVV10", "before_relaxation": {"source": "a calculated one from the Open Quantum Materials Database", "space_group": "P2_1/m", "cell": {"a": 8.399, "b": 4.335, "c": 10.115, "beta": 107.2}, "sites": [["Ag", "2e", 0.0785, 0.25, 0.095], ["Ba", "2e", 0.2254, 0.25, 0.7654], ["V", "2e", 0.6838, 0.25, 0.6595], ["Te", "2e", 0.1109, 0.25, 0.3766], ["Te", "2e", 0.542, 0.25, 0.3717], ["Te", "2e", 0.7198, 0.25, 0.9438]]}}, "notes_on_the_results": {"notes": ["Through its 4 Te, Ag shares edges with 2 Ag, 3 Ba and 2 V, and corners with 2 Ag (Ag–Te–Ag 101°), 6 Ba and 1 V. Through its 8 Te, Ba shares faces with 2 Ba and 1 V, edges with 3 Ag, 4 Ba and 3 V, and corners with 6 Ag and 6 V. Through its 6 Te, V shares a face with 1 Ba, edges with 2 Ag, 3 Ba and 4 V, and corners with 1 Ag and 6 Ba.", "The magnetic order is undecided, since the lowest states are too close to rank with confidence."]}, "run_times": {"relaxation_and_ground_state": ["The learned potential PET-OMat, first guess at the structure, which DFT may not use (12 atoms): 8 s on 4 vCPUs (AMD EPYC).", "r²SCAN+rVV10 single point (12 atoms, 32 k-points, spin-polarised): 39 s on 4 vCPUs (AMD EPYC).", "r²SCAN+rVV10 single point, 17 runs: from 8 s (12 atoms, 140 k-points, light settings) to 1.8 min (48 atoms, 40 k-points, spin-polarised, light settings) on 16 vCPUs (AMD EPYC), summing to 11 min.", "r²SCAN+rVV10 relaxation (12 atoms, 120 k-points, spin-polarised, 7 steps): 56 s on 16 vCPUs (AMD EPYC).", "r²SCAN+rVV10 single point with band energies, 3 runs (12 atoms, 280 k-points, spin-polarised): from 37 s (bands at 10 k-points) to 59 s (bands at 195 k-points) on 16 vCPUs (AMD EPYC), summing to 2.4 min.", "r²SCAN+rVV10 single point with density of states (12 atoms, 70 k-points, 560-point k-mesh for the density of states, spin-polarised): 36 s on 16 vCPUs (AMD EPYC).", "r²SCAN+rVV10+SOC single point with density of states (12 atoms, 70 k-points, 560-point k-mesh for the density of states): 9.2 min on 16 vCPUs (AMD EPYC).", "Together these used 6.5 vCPU-hours."]}}